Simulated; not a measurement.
{"formula": "Rb2NiPd2O6", "space_group": "C2/m", "property": "Bader charges", "method": {"name": "r²SCAN+U (U = 2.4 eV on Ni), with Bader's analysis of the density", "program": "our DFT code", "known_error": "In our tests on over 100 crystals, our DFT code's and VASP's mean charges of an element differed by 0.01 e in the median, and by about 0.3 e at most, in perchlorates, where our DFT code's match a calculation with all the electrons."}, "notes": ["A Bader charge is not an oxidation state: in a salt it's usually smaller, and in an alloy it also counts how the atoms share the space.", "Our own script averages the atoms' charges, and gives any maximum of the density on a bond between two like atoms of a non-metal or metalloid to those atoms.", "The remaining notes are on the crystal's structure and ground state.", "In our tests on oxides of divalent Mn or Ni, the gap in r²SCAN with a U was mostly too narrow, by up to 1.8 eV.", "r²SCAN+U can choose the wrong magnetic order, or give one to a crystal that really has none."], "values": {"mean_charges_e": {"Rb": 0.86, "Ni": 1.3, "Pd": 1.44, "O": -0.98}, "mean_basin_volumes_Å3": {"Rb": 22.3, "Ni": 9.3, "Pd": 11.5, "O": 12.8}}, "structure": {"cell": {"a": 5.348, "b": 9.28, "c": 6.556, "beta": 104.87}, "sites": [["Rb", "4g", 0, 0.1652, 0], ["Ni", "2c", 0, 0, 0.5], ["Pd", "4h", 0, 0.3339, 0.5], ["O", "4i", 0.2924, 0, 0.3396], ["O", "8j", 0.2205, 0.1706, 0.6583]], "relaxed_in": "r²SCAN+U (U = 2.4 eV on Ni)", "starting_structure": "a guess, made by putting other elements into another crystal's structure, and relaxing or resizing it with learned potentials"}, "ground_state": {"method": "r²SCAN+U", "program": "our DFT code", "energy_above_hull_meV_per_atom": 0, "magnetic_order": "antiferromagnetic"}, "notes_on_the_results": {"notes": ["The basins leave out 2% of the cell, where the density is under 0.001 electrons per bohr³."]}, "run_times": {"this_property": ["Our DFT code, r²SCAN+U single point with Bader charges (22 atoms, 120 k-points, spin-polarised): 42 s on 16 vCPUs (AMD EPYC)."]}}